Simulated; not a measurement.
{"formula": "BaPdPtBi2", "space_group": "P2_1/m", "property": "electric field gradients and quadrupole couplings", "method": {"name": "r²SCAN+rVV10", "program": "our DFT code", "known_error": "These runs use's own PAW data, which differ from the ground state's."}, "notes": ["Spin–orbit coupling is left out, which can move the gradients at and beside Pt and Bi. In our tests it moved some heavy elements' by next to nothing, and Bi's in Bi₂Se₃ by over half.", "We haven't compared a gradient at Pt with measurement, so the known error doesn't cover it."], "caution": "Some of these results are doubtful; see the notes after them.", "values": {"sites": {"Ba": {"Vzz_1e21_V_per_m2": 4.04, "asymmetry": 0.96, "isotope": "137Ba", "quadrupole_coupling_size_MHz": 23.1, "highest_NQR_line_MHz": 13.2}, "Pd": {"Vzz_1e21_V_per_m2": -0.7, "asymmetry": 0.74, "isotope": "105Pd", "quadrupole_coupling_size_MHz": 11.1, "highest_NQR_line_MHz": 3.07}, "Pt": {"Vzz_1e21_V_per_m2": 10.6, "asymmetry": 0.89}, "Bi1": {"Vzz_1e21_V_per_m2": 9.32, "asymmetry": 0.92, "Vzz_axis": "at 78° to its shortest bond (to Pt)", "isotope": "209Bi", "quadrupole_coupling_size_MHz": 95.1, "highest_NQR_line_MHz": 14.7}, "Bi2": {"Vzz_1e21_V_per_m2": -46.2, "asymmetry": 0.35, "Vzz_axis": "at 60° to its shortest bond (to Pd)", "isotope": "209Bi", "quadrupole_coupling_size_MHz": 471, "highest_NQR_line_MHz": 77.7}}}, "structure": {"cell": {"a": 5.007, "b": 4.834, "c": 10.748, "beta": 92.08}, "sites": [["Ba", "2e", 0.2382, 0.25, 0.2421], ["Pd", "2e", 0.2564, 0.25, 0.6256], ["Pt", "2e", 0.8225, 0.25, 0.0015], ["Bi", "2e", 0.3057, 0.25, 0.8841], ["Bi", "2e", 0.7498, 0.25, 0.503]], "relaxed_in": "r²SCAN+rVV10", "starting_structure": "a calculated one, made by putting other elements into a structure from the Materials Project or the Crystallography Open Database and relaxing it with the learned potential PET-OMat"}, "ground_state": {"method": "r²SCAN+rVV10", "program": "our DFT code", "energy_above_hull_meV_per_atom": 23, "magnetic_order": "none"}, "notes_on_the_results": {"notes": ["The gradients are for atoms at rest. Vzz is the tensor's principal value of largest size. A coupling is the size of eQVzz/h, for the isotope's tabulated quadrupole moment Q (Stone, IAEA, INDC(NDS)-0833, 2021, and for Bi arXiv:2503.19488). A site's number counts its element's sites in the structure's order.", "By Löwdin's projections in our DFT code, Bi1's p orbital along the axis of Vzz holds 1.09 electrons, and the two across it 1.12 each on average; Bi2's p orbital along the axis of Vzz holds 1.26 electrons, and the two across it 1.03 each on average. These counts move charge from anions to cations, so they compare only between sites with like neighbours, and to about 0.03 electron. In our tests such counts followed large changes of a gradient, but not always those of about 10%.", "The gradient at Pd and Pt is what is left of large parts that cancel. In our repeats of gradients over 0.3 × 10²¹ V/m² that passed our other checks, our DFT code's and VASP's sizes differed by over a quarter at 3 of 36 sites of Pd.", "At Ba, Pd and Pt, a coarser mesh of k-points may change the gradient by up to a quarter, or by 0.04 × 10²¹ V/m² where it is small.", "Where the asymmetry is near 1, Vzz's sign and axis say little.", "The remaining notes are on the crystal's structure and ground state.", "The crystal lies 23 meV per atom above another structure of this formula, one from OQMD in space group P2_1/m too but with its atoms arranged differently."]}, "run_times": {"this_property": ["Our DFT code, r²SCAN+rVV10 single point with electric field gradients (10 atoms, 1,536 k-points): 1.7 min on 16 vCPUs (Intel Xeon).", "Our DFT code, r²SCAN+rVV10 single point with electric field gradients on a coarser k-mesh as a check (10 atoms, 726 k-points): 2.1 min on 4 vCPUs (Intel Xeon).", "Our DFT code, r²SCAN+rVV10 single point (10 atoms, 360 k-points): 23 s on 16 vCPUs (AMD EPYC).", "Together these used 42 vCPU-minutes."]}}